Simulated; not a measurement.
{"formula": "CoC4O4·4H2O", "space_group": "C2/c", "property": "electronic permittivity and Born charges", "method": {"name": "HSE06 perturbation theory, with the ions held, on the structure from r²SCAN+U+rVV10 (U = 2.3 eV on Co), in its magnetic order", "program": "dft", "known_error": "In our tests of HSE06 on 15 magnetic insulators, beside four in which it gave no value or didn't finish, the electronic permittivity was typically 6% from the measured one, and no crystal's mean error was much over 10%, except in two compounds of Eu, whose values were 20 and 51% too high, but no tested crystal was molecular or hydrogen-bonded or was made of layers or chains."}, "notes": ["The indices and the reflectance, at normal incidence, hold well below the gap and above the vibrations, and the polarisability is by Clausius and Mossotti's relation. A single permittivity is a mean over directions, and the single index and the reflectance follow from the mean electronic permittivity. The principal indices are listed lowest first, and the birefringence is their spread.", "Tensors have x along a and y in the plane of a and b, and a Born tensor is that of the atom at its site's listed position, with a row for each direction of the field. An element's sites are numbered in the structure's order.", "The structure's stability wasn't tested in HSE06.", "The remaining notes are on the crystal's structure and ground state.", "In our tests on oxides, the gap in r²SCAN with a U missed measured ones by 0.5 eV on average, and was about as often too wide as too narrow.", "r²SCAN+U+rVV10 can choose the wrong magnetic order, or give one to a crystal that really has none."], "caution": "The crystal's structure or ground state is in some doubt; see the notes after the results.", "structure": {"cell": {"a": 8.705, "b": 13.461, "c": 6.577, "beta": 99.26}, "sites": [["Co", "4c", 0.25, 0.25, 0], ["H", "8f", 0.1012, 0.2498, 0.6089], ["H", "8f", 0.1374, 0.125, 0.2468], ["H", "8f", 0.1497, 0.0653, 0.0495], ["H", "8f", 0.2027, 0.1517, 0.6238], ["C", "8f", 0.0252, 0.425, 0.9968], ["C", "8f", 0.1168, 0.483, 0.5028], ["O", "8f", 0.0501, 0.3336, 0.9931], ["O", "8f", 0.1205, 0.1312, 0.0979], ["O", "8f", 0.1858, 0.2139, 0.6938], ["O", "8f", 0.2568, 0.4607, 0.5048]], "relaxed_in": "r²SCAN+U+rVV10 (U = 2.3 eV on Co)", "starting_structure": "a measured one from the Crystallography Open Database"}, "values": {"electronic_permittivity": 2.63, "refractive_index": 1.62, "principal_refractive_indices": [1.465, 1.653, 1.731], "birefringence": 0.266, "reflectance_below_the_gap": 0.056, "electronic_polarisability_Å3_per_formula_unit": 16.0, "electronic_permittivity_tensor": [[2.73, 0, -0.02], [0, 3.0, 0], [-0.02, 0, 2.15]], "born_charges_e": [{"site": "Co", "mean": 2.18, "tensor": [[1.96, -0.39, 0.01], [-0.73, 2.45, -0.17], [-0.01, -0.06, 2.11]]}, {"site": "H1", "mean": 0.67, "tensor": [[0.68, -0.28, 0.18], [-0.53, 0.9, -0.31], [0.2, -0.26, 0.44]]}, {"site": "H2", "mean": 0.52, "tensor": [[0.57, -0.15, 0.11], [-0.09, 0.41, -0.14], [0.01, -0.04, 0.58]]}, {"site": "H3", "mean": 0.65, "tensor": [[0.74, -0.62, -0.15], [-0.33, 0.85, 0.24], [-0.09, 0.22, 0.36]]}, {"site": "H4", "mean": 0.66, "tensor": [[0.56, -0.55, -0.25], [-0.3, 0.97, 0.31], [-0.16, 0.29, 0.44]]}, {"site": "C1", "mean": 0.91, "tensor": [[-0.66, -1.01, -0.04], [-0.8, 3.23, 0.03], [-0.05, 0.22, 0.17]]}, {"site": "C2", "mean": 0.75, "tensor": [[2.81, -0.92, 0.04], [-0.96, -0.72, 0.01], [-0.05, 0.09, 0.16]]}, {"site": "O1", "mean": -1.54, "tensor": [[-0.91, 0.7, -0.08], [0.55, -3.2, -0.13], [-0.07, -0.26, -0.53]]}, {"site": "O2", "mean": -1.05, "tensor": [[-1.14, 0.28, 0.08], [0.04, -1.18, 0.04], [0.12, -0.02, -0.82]]}, {"site": "O3", "mean": -1.15, "tensor": [[-0.97, 0.45, 0.02], [0.49, -1.34, -0.01], [-0.02, -0.09, -1.15]]}, {"site": "O4", "mean": -1.51, "tensor": [[-2.67, 0.52, 0.07], [0.53, -1.14, 0.01], [0.1, 0.01, -0.71]]}]}, "ground_state": {"method": "r²SCAN+U+rVV10", "program": "dft", "energy_above_hull_meV_per_atom": 148, "magnetic_order": "antiferromagnetic", "kind_of_order_is_decided_in_this_method": false}, "notes_on_the_results": {"notes": ["The remaining notes are on the crystal's structure and ground state.", "The magnetic order is undecided, since the lowest states are too close to rank with confidence.", "The gap depends on the order: in r²SCAN+U+rVV10 and on the same k-points, another state, with a net moment of 3.0 μB per formula unit, has a gap that is 0.09 eV narrower."]}, "run_times": {"this_property": ["HSE06 single point (42 atoms, 12 k-points, spin-polarised): 51 s on 16 vCPUs (Intel Xeon).", "HSE06 DFPT permittivity and Born charges with their ground state (42 atoms, 12 k-points, further k-points of its own for the field's response, spin-polarised): 19 min on 32 vCPUs (Intel Xeon).", "Together these used 10 vCPU-hours."]}}